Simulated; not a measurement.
{"formula": "CsCu2SbCl6", "space_group": "R-3", "property": "band gap", "method": {"name": "HSE06, without phonons or spin–orbit coupling, but for the values that name the coupling", "program": "dft", "known_error": "In our tests on 80 compounds of Cu or Ag, HSE06 missed the measured gap by 0.35 eV on average, and was usually too narrow."}, "notes": ["The change that spin–orbit coupling makes to the gap is from HSE06 made self-consistent with it.", "Coordinates of k are in the reciprocal axes of the conventional cell.", "The remaining notes are on the crystal's structure and ground state.", "r²SCAN binds monovalent Cu in halides too weakly against divalent Cu and the metal, by 0.3 to 0.5 eV for each Cu atom in our tests against measurement. So it makes the real CuCl, CuBr and CuI unstable, and halides with less Cu too stable."], "values": {"band_gap_eV": 3.32, "gap_type": "indirect", "valence_top_at": "zone-boundary point k = (0.5, 0, 0.5)", "conduction_bottom_at": "zone-boundary point k = (0, 0, 1.5)", "least_direct_gap_eV": 3.5, "least_direct_gap_at": "zone-boundary point k = (0.5, 0, 0.5)", "band_gap_with_spin_orbit_eV": 3.15, "least_direct_gap_with_spin_orbit_eV": 3.29}, "structure": {"cell": {"a": 6.707, "c": 24.239}, "sites": [["Cs", "3a", 0, 0, 0], ["Cu", "6c", 0, 0, 0.2212], ["Sb", "3b", 0, 0, 0.5], ["Cl", "18f", 0.0009, 0.3443, 0.1038]], "relaxed_in": "r²SCAN+rVV10", "starting_structure": "a calculated one from the Alexandria database"}, "ground_state": {"method": "r²SCAN+rVV10", "program": "dft", "energy_above_hull_meV_per_atom": 99, "band_gap_eV": 2.24, "band_gap_with_spin_orbit_eV": 2.08, "magnetic_order": "none"}, "run_times": {"this_property": ["HSE06 single point (10 atoms, 32 k-points): 11 s on 16 vCPUs (Intel Xeon).", "HSE06 single point with band energies (10 atoms, 16 k-points, bands at 2 k-points): 8 s on 16 vCPUs (AMD EPYC).", "HSE06+SOC single point with band energies (10 atoms, 16 k-points, bands at 2 k-points): 2.2 min on 16 vCPUs (Intel Xeon).", "Together these used 40 vCPU-minutes."]}}